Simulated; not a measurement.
{"formula": "LaSnGe", "space_group": "Cmcm", "property": "plasma frequency and Fermi velocity", "method": {"name": "r²SCAN", "program": "The DFT code and BoltzTraP2 26.3.1", "known_error": "In our tests on 28 metals, its plasma frequencies missed the measured ones by 13% in the median and were mostly too high, most of all in the magnets Fe and FeSn, at 1.7 and 2.6 times the measured."}, "notes": ["BoltzTraP2 interpolated the bands from 1454 irreducible k-points. The sums over the Fermi surface are at 300 K, without spin–orbit coupling. The plasma frequency is Drude's, unscreened. All electrons are taken to have one mean free path λ, which isn't calculated. Correlations that make electrons heavier are left out."], "values": {"plasma_frequency_eV": 4.01, "rms_fermi_velocity_1e5_m_per_s": 6.03, "resistivity_times_mean_free_path_1e-16_ohm_m2": 20.7, "lowest_plasma_frequency_eV": 1.42, "highest_plasma_frequency_eV": 5.34, "resistivity_times_mean_free_path_along_best_axis_1e-16_ohm_m2": 12.0, "resistivity_times_mean_free_path_along_worst_axis_1e-16_ohm_m2": 98.1}, "structure": {"cell": {"a": 4.368, "b": 18.488, "c": 4.092}, "sites": [["La", "4c", 0, 0.0988, 0.25], ["Sn", "4c", 0, 0.7385, 0.25], ["Ge", "4c", 0, 0.4583, 0.25]], "relaxed_in": "r²SCAN", "starting_structure": "a calculated one from the Alexandria database"}, "ground_state": {"method": "r²SCAN", "program": "dft", "energy_above_hull_meV_per_atom": 20, "magnetic_order": "none"}, "notes_on_the_results": {"notes": ["The plasma frequency is 5.34 eV along c, 4.21 along a and 1.42 along b, with a root mean square of 4.01. On their own k-mesh, these sums have 0.47 states per eV and atom at the Fermi level.", "The resistivity times λ is 12.0 × 10⁻¹⁶ Ω m² along c, 19.7 along a and 98.1 along b, with a harmonic mean of 20.7."]}, "run_times": {"this_property": ["r²SCAN single point with band energies (6 atoms, 270 k-points, bands at 85 k-points): 17 s on 4 vCPUs (AMD EPYC).", "r²SCAN single point with band energies, 6 runs (6 atoms, 270 k-points): from 9 s (bands at 216 k-points) to 20 s (bands at 1,454 k-points) on 16 vCPUs (AMD EPYC), summing to 72 s.", "BoltzTraP2, band interpolation and Boltzmann transport, 4 runs (6 atoms, 4 bands): from 4 s (85 irreducible k-points) to 12 s (1,454 irreducible k-points) on 4 vCPUs (AMD EPYC), summing to 26 s.", "Together these used 22 vCPU-minutes."]}}